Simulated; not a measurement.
{"material": "amorphous SiO₂/largely crystalline HfO₂ with an oxide layer of 75% Zr and 25% Na", "family": "dipole layers between amorphous silica and largely crystalline hafnia", "design": {"dopant": "Zr", "codopant": "Na", "share": 25}, "added_cations_1e14_per_cm2": {"Na": 1.81, "Zr": 5.44}, "method": "Learned potentials made this structure. NEP89 quenched the two films, and PET-MAD relaxed them, and then, with every mass set to 25 u, melted the middle of the stack at 5000 K, held it at 3200 K for 4.5 ps, cooled it to 1400 K in 9 ps and then to 100 K, and relaxed it. r²SCAN at 500 eV (PAW, Γ point, dipole correction) then relaxed it for up to 12 steps, towards 0.12 eV/Å. Atoms tagged 0 stayed where the potentials put them, and those tagged 2 moved as one body. The undoped stacks' and crystalline oxides' values were calculated beforehand in the DFT code, with the same PAW files. A threshold shift is the vacuum step of a blank, which is the same stack with a layer of HfO₂, less this stack's.", "check_against_measurements": "This method missed its check: for six elements, differences between mean shifts were 0.32 V off, where 0.25 was allowed and predicting no change gives 0.44. That supports a large change's direction, and not its size. The other quantities are unchecked. No measured shift was compared for Na. No measured shift was compared for Zr.", "limits": "There is no silicon channel, gate metal or fixed charge, and the layer was put at the interface by hand. The potentials have no explicit long-range electrostatics. PET-MAD's energies favour large dipoles more than r²SCAN's do, so it probably exaggerates differences between layers. The slab's free faces can set its gap. The melt's height is fixed by an assumed volume for each oxide, which the added thickness mostly repeats.", "note": "This is one small glass. Its step scatters from glass to glass by 0.6 to 1.2 V, depending on the layer, so only the mean of many is a prediction. A state's shares are as the DFT code divides it among the atoms, and another division would give other shares.", "zero_of_the_shifts": "The blank only adds HfO₂ to HfO₂, which should shift nothing, yet its vacuum step lies 0.26 ± 0.05 V from that of the stack with no layer, for an unknown cause. So the zero of these shifts is unsure by about that much, and those from the blank were mostly more negative than the measured ones.", "threshold_shift_of_all_cells_V": {"mean": -0.462, "standard_error": 0.076, "cells": 128, "mean_from_the_stack_with_no_layer": -0.198}, "r2SCAN": {"vacuum_step_hafnia_less_silica_eV": -1.078, "slab_gap_eV": 4.224, "highest_filled_state_shares": {"O": 0.94, "Si": 0.01, "Hf": 0.02, "Zr": 0.03, "Na": 0.0}, "lowest_empty_state_shares": {"O": 0.39, "Si": 0.0, "Hf": 0.61, "Zr": 0.0, "Na": 0.0}, "threshold_shift_V": -0.562, "largest_force_left_eV_per_angstrom": 0.083, "dopants": {"Na": {"effective_coordination_number": 3.84, "oxygen_bond_angstrom": 2.374, "share_of_its_oxygens_on_Si": 0.62, "share_of_its_oxygens_on_Hf": 0.5}, "Zr": {"effective_coordination_number": 4.83, "oxygen_bond_angstrom": 2.049, "share_of_its_oxygens_on_Si": 0.35, "share_of_its_oxygens_on_Hf": 0.62}}, "Si_O_Si_bridges": 41, "oxygens_on_one_Si": 13, "O_O_bonds": 0}, "HSE06_on_that_structure": {"vacuum_step_hafnia_less_silica_eV": -1.221, "slab_gap_eV": 5.215}, "structure_from_the_learned_potentials": {"cell_angstrom": [10.5, 10.5, 29.0], "elements": "O O Si O Si O Si O O O O Si O Si O O Si O O O O O O Si O O O O Si O O O Si Si Si O O Si O O Si O Si O O Si Si O O Si O Si Si O Si Si O O O O O O O O O O O Si O O Si Si O O Hf Hf O O O Hf Hf O O O O Hf Hf O Hf O Hf Hf O O O O O O O Hf Hf O O O O O O O O O Hf Hf O O O Hf Hf O O Hf O Hf O O O O Hf O Hf Hf O Hf Hf O O O O O Hf O Hf O O O Zr Zr O O O O O O Zr O Na O O O O Zr Zr Zr O Na O", "tags": "000011001110110101010000001100001000010110110011101011110100011001001010111221221112122122212111212211112111122112121222212221112221122212121221111111111111111111111", "positions_angstrom": [[2.664, 7.051, 7.5], [5.564, 3.476, 7.971], [6.219, 0.589, 7.001], [2.446, 10.055, 8.911], [4.257, 2.888, 12.08], [9.032, 0.463, 12.656], [6.163, 3.412, 6.47], [1.375, 8.033, 5.467], [9.304, 0.797, 15.633], [7.169, 6.426, 10.22], [8.664, 8.846, 15.167], [8.824, 4.387, 7.289], [5.105, 4.071, 12.758], [6.547, 9.678, 11.417], [7.292, 1.156, 8.113], [1.19, 8.489, 10.255], [5.41, 6.345, 5.977], [3.774, 7.124, 9.814], [6.736, 7.254, 5.668], [1.566, 0.646, 11.204], [0.376, 8.959, 7.718], [8.032, 5.595, 7.969], [9.531, 3.603, 8.529], [0.558, 3.048, 8.551], [3.46, 4.846, 8.549], [6.916, 9.828, 6.267], [3.959, 10.09, 14.692], [6.845, 0.587, 10.66], [0.179, 8.973, 6.12], [4.008, 6.889, 5.283], [3.392, 2.081, 8.571], [5.607, 4.732, 5.653], [5.159, 0.334, 13.895], [7.649, 8.38, 6.459], [3.836, 6.4, 8.427], [9.908, 4.815, 6.148], [5.872, 1.86, 6.004], [10.375, 4.922, 15.905], [5.21, 6.528, 7.576], [9.64, 9.843, 10.098], [1.319, 2.273, 11.464], [7.77, 8.082, 8.069], [4.363, 8.003, 11.021], [9.642, 7.205, 9.449], [9.162, 8.438, 5.821], [3.307, 0.58, 7.949], [8.12, 6.812, 9.004], [10.312, 8.803, 12.652], [0.031, 2.745, 12.27], [0.934, 4.253, 6.043], [10.105, 4.947, 17.609], [4.21, 3.451, 8.835], [7.195, 1.752, 9.634], [7.907, 8.84, 11.657], [2.128, 9.787, 10.5], [9.315, 9.683, 11.718], [0.987, 2.714, 5.421], [4.594, 3.295, 10.454], [1.383, 4.032, 7.572], [1.86, 5.415, 5.409], [4.829, 0.07, 7.697], [1.19, 2.976, 10.0], [7.344, 3.171, 10.19], [2.594, 0.757, 6.494], [7.766, 3.491, 6.489], [4.29, 8.898, 17.703], [0.278, 0.039, 5.614], [2.464, 6.873, 5.88], [5.605, 8.845, 10.422], [0.528, 1.597, 7.803], [10.421, 8.623, 9.262], [1.073, 1.298, 6.273], [7.066, 3.601, 16.414], [7.144, 5.72, 13.158], [8.868, 5.292, 19.445], [2.468, 8.737, 23.296], [0.998, 8.74, 21.903], [7.667, 3.14, 13.783], [8.969, 8.748, 21.695], [2.47, 1.735, 23.296], [0.05, 8.671, 19.317], [10.033, 0.036, 20.016], [10.077, 6.853, 20.061], [1.323, 10.488, 23.717], [1.451, 8.395, 14.894], [2.469, 5.233, 23.294], [10.386, 3.486, 22.18], [6.53, 6.364, 15.912], [7.723, 5.239, 23.28], [3.767, 6.986, 23.666], [5.132, 6.988, 22.19], [6.216, 3.222, 18.093], [3.766, 10.486, 23.671], [5.092, 3.512, 20.056], [9.634, 8.417, 17.66], [4.93, 4.998, 17.874], [8.969, 1.738, 21.698], [10.2, 3.584, 20.052], [1.001, 5.236, 21.897], [5.13, 10.487, 22.193], [3.821, 5.072, 19.624], [6.827, 8.696, 17.095], [4.96, 10.49, 20.134], [7.796, 3.519, 19.376], [3.715, 8.741, 21.71], [10.443, 2.023, 18.032], [1.868, 8.137, 19.008], [4.804, 1.892, 17.908], [4.476, 4.23, 15.224], [6.245, 8.738, 21.897], [5.133, 3.486, 22.19], [1.114, 3.691, 18.569], [2.565, 3.301, 19.823], [6.247, 1.736, 21.904], [10.214, 3.387, 15.353], [10.388, 6.988, 22.179], [3.556, 9.011, 19.57], [9.02, 6.991, 23.648], [6.576, 10.485, 23.715], [7.722, 8.739, 23.282], [8.973, 5.239, 21.695], [5.454, 7.132, 17.488], [1.322, 3.488, 23.717], [9.018, 10.49, 23.658], [3.719, 1.734, 21.71], [7.657, 1.154, 18.096], [10.471, 9.651, 14.5], [2.323, 5.349, 18.316], [7.724, 1.736, 23.286], [10.384, 10.49, 22.183], [3.767, 3.483, 23.666], [9.039, 1.756, 19.447], [3.149, 4.992, 16.386], [6.247, 5.239, 21.896], [6.578, 3.491, 23.711], [1.325, 6.985, 23.711], [4.654, 6.999, 19.721], [9.017, 3.489, 23.651], [3.807, 1.601, 19.589], [3.719, 5.233, 21.71], [0.797, 1.639, 16.189], [1.001, 1.738, 21.901], [6.578, 6.989, 23.71], [2.477, 0.202, 19.386], [6.159, 5.411, 11.62], [6.413, 4.482, 14.765], [2.078, 3.091, 16.854], [4.766, 6.885, 12.1], [0.827, 0.979, 14.267], [2.646, 2.919, 12.153], [9.303, 5.966, 15.309], [6.282, 0.674, 15.033], [7.553, 10.488, 16.378], [1.381, 5.401, 15.503], [2.32, 6.765, 13.617], [7.573, 6.348, 18.4], [3.763, 6.955, 16.231], [1.569, 10.376, 16.653], [3.279, 9.14, 11.459], [8.348, 7.31, 16.551], [2.954, 9.076, 16.067], [9.32, 2.194, 13.758], [5.85, 9.793, 12.852], [8.67, 7.23, 13.303], [4.704, 1.533, 12.862]]}, "structure_after_r2SCAN": {"cell_angstrom": [10.5, 10.5, 29.0], "elements": "O O Si O Si O Si O O O O Si O Si O O Si O O O O O O Si O O O O Si O O O Si Si Si O O Si O O Si O Si O O Si Si O O Si O Si Si O Si Si O O O O O O O O O O O Si O O Si Si O O Hf Hf O O O Hf Hf O O O O Hf Hf O Hf O Hf Hf O O O O O O O Hf Hf O O O O O O O O O Hf Hf O O O Hf Hf O O Hf O Hf O O O O Hf O Hf Hf O Hf Hf O O O O O Hf O Hf O O O Zr Zr O O O O O O Zr O Na O O O O Zr Zr Zr O Na O", "tags": "000011001110110101010000001100001000010110110011101011110100011001001010111221221112122122212111212211112111122112121222212221112221122212121221111111111111111111111", "positions_angstrom": [[2.664, 7.051, 7.5], [5.564, 3.476, 7.971], [6.219, 0.589, 7.001], [2.446, 10.055, 8.911], [4.368, 2.87, 12.051], [8.953, 0.759, 12.243], [6.163, 3.412, 6.47], [1.375, 8.033, 5.467], [9.448, 0.883, 15.421], [7.215, 6.468, 10.204], [8.88, 8.889, 15.033], [8.824, 4.387, 7.289], [5.243, 4.058, 12.686], [6.559, 9.673, 11.405], [7.292, 1.156, 8.113], [1.2, 8.503, 10.272], [5.41, 6.345, 5.977], [3.774, 7.139, 9.802], [6.736, 7.254, 5.668], [1.611, 0.691, 11.174], [0.376, 8.959, 7.718], [8.032, 5.595, 7.969], [9.531, 3.603, 8.529], [0.558, 3.048, 8.551], [3.46, 4.846, 8.549], [6.916, 9.828, 6.267], [4.037, 10.133, 14.764], [6.703, 0.585, 10.609], [0.179, 8.973, 6.12], [4.008, 6.889, 5.283], [3.392, 2.081, 8.571], [5.607, 4.732, 5.653], [5.224, 0.318, 13.898], [7.649, 8.38, 6.459], [3.836, 6.4, 8.427], [9.908, 4.815, 6.148], [5.872, 1.86, 6.004], [10.608, 4.981, 15.678], [5.21, 6.528, 7.576], [9.659, 9.873, 9.994], [1.418, 2.321, 11.444], [7.77, 8.082, 8.069], [4.375, 8.004, 11.012], [9.686, 7.195, 9.424], [9.162, 8.438, 5.821], [3.307, 0.58, 7.949], [8.162, 6.822, 8.985], [10.379, 9.092, 12.602], [0.166, 2.909, 12.23], [0.934, 4.253, 6.043], [10.379, 5.03, 17.381], [4.21, 3.451, 8.835], [7.19, 1.741, 9.638], [7.974, 8.933, 11.636], [2.141, 9.806, 10.503], [9.343, 9.848, 11.621], [0.987, 2.714, 5.421], [4.64, 3.265, 10.422], [1.383, 4.032, 7.572], [1.86, 5.415, 5.409], [4.829, 0.07, 7.697], [1.256, 2.998, 9.968], [7.368, 3.162, 10.174], [2.594, 0.757, 6.494], [7.766, 3.491, 6.489], [4.632, 8.99, 17.505], [0.278, 0.039, 5.614], [2.464, 6.873, 5.88], [5.657, 8.777, 10.423], [0.528, 1.597, 7.803], [10.449, 8.626, 9.254], [1.073, 1.298, 6.273], [7.402, 3.739, 16.26], [7.232, 5.86, 13.052], [9.184, 5.361, 19.23], [2.762, 8.814, 23.048], [1.292, 8.817, 21.654], [7.807, 3.262, 13.601], [9.263, 8.825, 21.447], [2.764, 1.812, 23.047], [0.378, 8.756, 19.008], [10.358, 0.091, 19.764], [10.459, 6.938, 19.796], [1.617, 10.565, 23.468], [1.692, 8.318, 14.748], [2.763, 5.31, 23.045], [10.68, 3.563, 21.932], [6.767, 6.444, 15.738], [8.017, 5.316, 23.032], [4.061, 7.063, 23.418], [5.426, 7.065, 21.942], [6.507, 3.372, 17.907], [4.06, 10.563, 23.423], [5.381, 3.601, 19.83], [9.847, 8.494, 17.455], [5.182, 5.079, 17.677], [9.263, 1.815, 21.45], [10.508, 3.66, 19.823], [1.295, 5.313, 21.649], [5.424, 10.564, 21.945], [4.073, 5.136, 19.398], [7.104, 8.708, 16.962], [5.24, 10.552, 19.879], [8.115, 3.582, 19.156], [4.009, 8.818, 21.462], [10.693, 2.102, 17.785], [2.19, 8.373, 18.357], [5.146, 2.003, 17.682], [4.715, 4.262, 15.108], [6.538, 8.816, 21.649], [5.427, 3.564, 21.942], [1.385, 3.736, 18.335], [2.859, 3.357, 19.568], [6.541, 1.813, 21.655], [10.406, 3.446, 15.166], [10.682, 7.065, 21.931], [3.858, 9.107, 19.321], [9.314, 7.068, 23.4], [6.87, 10.562, 23.467], [8.016, 8.816, 23.034], [9.266, 5.316, 21.447], [5.7, 7.214, 17.302], [1.616, 3.565, 23.469], [9.312, 10.567, 23.41], [4.013, 1.811, 21.461], [7.953, 1.143, 17.936], [10.747, 9.666, 14.529], [2.554, 5.423, 18.124], [8.018, 1.813, 23.038], [10.678, 10.567, 21.935], [4.061, 3.56, 23.418], [9.324, 1.8, 19.214], [3.369, 5.051, 16.2], [6.541, 5.316, 21.648], [6.871, 3.568, 23.463], [1.619, 7.062, 23.463], [4.881, 7.087, 19.494], [9.311, 3.566, 23.403], [4.123, 1.689, 19.334], [4.012, 5.31, 21.462], [0.987, 1.76, 15.916], [1.294, 1.816, 21.653], [6.872, 7.066, 23.462], [2.794, 0.305, 19.059], [6.199, 5.458, 11.571], [6.634, 4.555, 14.626], [2.343, 3.129, 16.62], [4.727, 6.868, 12.093], [0.922, 1.03, 14.027], [2.758, 2.93, 12.136], [9.541, 6.021, 15.072], [6.436, 0.68, 14.932], [7.767, 10.505, 16.228], [1.623, 5.424, 15.268], [2.696, 6.746, 13.492], [7.842, 6.372, 18.228], [3.976, 7.01, 16.078], [1.468, 10.348, 16.326], [3.316, 9.168, 11.434], [8.579, 7.323, 16.353], [3.007, 9.017, 16.104], [9.397, 2.214, 13.577], [5.838, 9.742, 12.834], [8.94, 7.244, 13.067], [4.788, 1.526, 12.861]]}, "run_times": ["melt and quench of 2 cells with the learned potential PET-MAD, 64 runs (165 atoms): 2,110 to 6,546 s each on 4 vCPUs (AMD EPYC, Intel Xeon).", "r²SCAN relaxation, 128 runs (165 atoms): 109 to 1,124 s each on 16 vCPUs (AMD EPYC, Intel Xeon).", "HSE06 single point, 4 runs (165 atoms): 453 to 757 s each on 16 vCPUs (AMD EPYC)."]}